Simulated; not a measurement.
{"formula": "RbCuAuCl6", "space_group": "P1", "property": "magnetic ground state among collinear orders", "method": {"name": "r²SCAN+rVV10", "program": "dft", "known_error": "On insulators without a U in our tests, it told rightly whether a magnet has a net moment or is an antiferromagnet in 124 of 135, missed measured ordered moments by 0.4 μB on average, and gave an order to 9 of 22 that really have none. Its competing phases and elements may have used any of our builds. Put on one zero, their energies agreed within 0.13 meV per atom in nine of ten, but about one magnetic run in fifty ended in another state."}, "notes": ["The moments are spins alone, and a site's is that within a sphere whose radius is about 0.4 of its atom's shortest bond.", "A label such as Cl2 counts that element's sites, in the structure's order.", "The values with spin–orbit coupling rest on a further run, with no atom moved and the spins started along c. All the others leave it out.", "r²SCAN binds monovalent Cu in halides too weakly against divalent Cu and the metal, by 0.3 to 0.5 eV for each Cu atom in our tests against measurement. So it makes the real CuCl, CuBr and CuI unstable, and halides with less Cu too stable.", "Without a U, the gap in r²SCAN+rVV10 of a compound with moments on an open d shell can be several times too narrow."], "caution": "Some of these results are doubtful; see the notes after them.", "values": {"magnetic_order": "ferromagnetic", "kind_of_order_is_decided_in_this_method": false, "net_moment_μB_per_formula_unit": 1.0, "magnetisation_T": 0.047, "site_moments_μB": {"Cu": 0.56, "Cl2": 0.11, "Cl3": 0.06, "Cl5": 0.1, "Cl6": 0.06}, "with_spin_orbit": {"sizes_of_spin_moments_μB": {"Cu": 0.56}, "net_spin_moment_μB_per_formula_unit": 1.0}, "without_it_on_the_same_k_points": {"sizes_of_spin_moments_μB": {"Cu": 0.56}, "net_spin_moment_μB_per_formula_unit": 1.0}, "list_of_orders": [{"order": "parallel spins", "energy_meV_per_magnetic_atom": 0}, {"order": "spins opposed in none of the Cu–Cu pairs at 5.55 Å, none at 5.88 Å and all at 8.04 Å", "energy_meV_per_magnetic_atom": 0.2}, {"order": "spins opposed in none of the Cu–Cu pairs at 5.55 Å, all at 5.88 Å and all at 8.04 Å", "energy_meV_per_magnetic_atom": 0.2}, {"order": "spins opposed in none of the Cu–Cu pairs at 5.55 Å, all at 5.88 Å and none at 8.04 Å", "energy_meV_per_magnetic_atom": 0.4}, {"order": "spins opposed in all of the Cu–Cu pairs at 5.55 Å, all at 5.88 Å and all at 8.04 Å", "energy_meV_per_magnetic_atom": 0.4}]}, "structure": {"cell": {"a": 5.551, "b": 5.883, "c": 8.042, "alpha": 92.23, "beta": 92.94, "gamma": 110.27}, "sites": [["Rb", "1a", 0, 0, 0], ["Cu", "1a", 0.7628, 0.4633, 0.2688], ["Au", "1a", 0.4206, 0.5351, 0.5847], ["Cl", "1a", 0.0293, 0.3188, 0.674], ["Cl", "1a", 0.1696, 0.6114, 0.2118], ["Cl", "1a", 0.422, 0.2124, 0.4051], ["Cl", "1a", 0.4462, 0.8553, 0.7627], ["Cl", "1a", 0.6117, 0.3296, 0.0124], ["Cl", "1a", 0.8125, 0.7527, 0.4813]], "relaxed_in": "r²SCAN+rVV10", "starting_structure": "a calculated one from the Alexandria database"}, "ground_state": {"method": "r²SCAN+rVV10", "program": "dft", "energy_above_hull_meV_per_atom": 82}, "notes_on_the_results": {"notes": ["By their coarse meshes of k-points, the list's energies can be several meV off.", "The lowest orders that were compared lie within 1 meV per magnetic atom of each other, so in this method the crystal would order only below about 10 K, if at all, unless other pairs of spins couple more strongly.", "The crystal's relaxation moved far from the starting structure.", "The magnetic order is undecided, since the lowest states are too close to rank with confidence. One of them has opposed spins and no net moment, and the values are for another.", "This is the lowest state found from 13 collinear starts. The list's distances and energies, per Cu, are from rougher runs with fewer k-points, on the structure relaxed from parallel spins. With the full k-points, and relaxed only where that promised a gain, the best other state lies 0.2 meV per Cu higher. In the rougher runs, an opposed order at +0.5 meV per Cu has a gap in r²SCAN+rVV10 that is 0.05 eV wider than parallel spins'. The list leaves out further states, from +0.5 up."]}}